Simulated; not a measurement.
{"formula": "Rb2AlTe3O12", "space_group": "R-3m", "property": "electric field gradients and quadrupole couplings", "method": {"name": "r²SCAN", "program": "dft", "known_error": "In our tests on 74 crystals, none a known magnet or with a U, 83 quadrupole couplings lay typically 10% from the measured ones, but small ones can be far off, and in four salts with nearly degenerate d orbitals Fe's Mössbauer splittings were mostly 1.6 to 3 times too large."}, "notes": ["The gradients are for atoms at rest. Vzz is the tensor's principal value of largest size. A coupling is the size of eQVzz/h, for the isotope's tabulated quadrupole moment Q (Stone, IAEA, INDC(NDS)-0833, 2021). A site's number counts its element's sites in the structure's order.", "Spin–orbit coupling is left out, which can move the gradients at and beside Te. In our tests it moved some heavy elements' by next to nothing, and Bi's in Bi₂Se₃ by over half.", "The gradients are those of the magnetic state, whose order, uneven filling of the orbitals or slight distortion can give a site a gradient or an asymmetry that the structure's symmetry forbids. Where it makes a site's atoms differ, the largest is given. An NQR line leaves out the hyperfine field of that order, which would split it.", "The remaining notes are on the crystal's structure and ground state.", "Without a U, r²SCAN can turn an insulating oxide or halide with moments into a metal.", "r²SCAN can give a metal moments that are too large, or that the real one lacks, and can choose the wrong order."], "caution": "Some of these results are doubtful; see the notes after them.", "values": {"sites": {"Rb": {"Vzz_1e21_V_per_m2": 0.74, "asymmetry": 0.0, "isotope": "87Rb", "quadrupole_coupling_size_MHz": 2.4, "highest_NQR_line_MHz": 1.2}, "Al": {"Vzz_1e21_V_per_m2": -0.16, "asymmetry": 0.0, "Vzz_axis": "along c", "isotope": "27Al", "quadrupole_coupling_size_MHz": 0.578, "highest_NQR_line_MHz": 0.173}, "Te": {"Vzz_1e21_V_per_m2": -20.2, "asymmetry": 0.18}, "O1": {"Vzz_1e21_V_per_m2": 12.4, "asymmetry": 0.3, "isotope": "17O", "quadrupole_coupling_size_MHz": 7.69, "highest_NQR_line_MHz": 2.27}, "O2": {"Vzz_1e21_V_per_m2": 13.4, "asymmetry": 0.57, "isotope": "17O", "quadrupole_coupling_size_MHz": 8.3, "highest_NQR_line_MHz": 2.36}}}, "structure": {"cell": {"a": 7.175, "c": 16.918}, "sites": [["Rb", "6c", 0, 0, 0.3686], ["Al", "3a", 0, 0, 0], ["Te", "9d", 0.5, 0, 0.5], ["O", "18h", 0.1275, 0.8725, 0.9399], ["O", "18h", 0.1315, 0.8685, 0.1944]], "relaxed_in": "r²SCAN", "starting_structure": "a guess, made by putting other elements into another crystal's structure, and relaxing or resizing it with learned potentials"}, "ground_state": {"method": "r²SCAN", "program": "dft", "energy_above_hull_meV_per_atom": 5, "magnetic_order": "ferromagnetic", "kind_of_order_is_decided_in_this_method": false}, "notes_on_the_results": {"notes": ["By Löwdin's projections, Al's p orbital along the axis of Vzz holds 0.44 electrons, and the two across it 0.44 each on average. These counts move charge from anions to cations, so they compare only between sites with like neighbours, and to about 0.03 electron. In our tests an imbalance of under 0.2 electron followed the gradient poorly.", "At Rb, Te, O1 and O2, a coarser mesh of k-points may change the gradient by up to a quarter, or by 0.04 × 10²¹ V/m² where it is small.", "The remaining notes are on the crystal's structure and ground state.", "The magnetic order is undecided, since a rougher run with opposed spins, which are slight within the atomic spheres, ended near or below parallel spins and wasn't followed up.", "The ground state's Fermi level lies about 0.2 eV below a gap of about 1.9 eV, with 1 hole between them for every 18 atoms."]}, "run_times": {"this_property": ["r²SCAN single point with electric field gradients, 2 runs (18 atoms, spin-polarised): 13 s (7×7×7 k-mesh) and 47 s (9×9×9 k-mesh) on 16 vCPUs.", "r²SCAN single point (18 atoms, 7×7×7 k-mesh, spin-polarised): 39 s on 16 vCPUs (Intel Xeon).", "Together these used 26 vCPU-minutes."]}}